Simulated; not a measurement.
{"series": "Capture at the (+6/+5) level of defects on a site of O in bixbyite In₂O₃", "what_changes": "the atom that is put in", "about": "These values are gathered from the members' own records, and the series may have further members that aren't given here. A pair of members is compared in the methods that have both. The methods disagree on it if two put it in opposite orders, each by more than any stated margin, and it's otherwise too close to tell if one is within that margin. Signs are counted likewise. A percentage is null where the mean size is within the margin. Agreement between methods doesn't show that they're right.", "quantities": [{"quantity": "the level above the valence band, in eV", "methods_and_checks": ["DFT, in supercells of 120 to 224 sites, with the screened hybrid HSE06, r²SCAN with 1/ε∞ of exact exchange (DD-r²SCAN), the middle-range hybrid HISS and plain r²SCAN. Each has its own band edges and its own curves, along the line between the two charges' minima. A small v is a vacancy. HSE06's levels passed their lab check, missing 55 measured ones, mostly in Si, Ge and GaN, by 0.13 eV on average (10% of the gap), while HISS's and r²SCAN's failed it. HSE06's differences within a host missed by 0.14 eV, nearly their own mean size, its only three in oxides were about 0.4 eV too shallow, and no gate oxide or silicon nitride was checked."], "members": [{"member": "C_O", "note": "+5 is never the stable charge. Its own record has further notes. In C_O(+6), C has left its site. In C_O(+5), C has left its site.", "HSE06": 1.47, "DD-r²SCAN": 1.95, "HISS": 2.2}, {"member": "S_O", "note": "+5 is never the stable charge. Its own record has further notes. In S_O(+6), S has left its site. In S_O(+5), S has left its site. The search for starts, in HSE06 or r²SCAN, met a state well under its own lowest S_O(+6), at this charge or another, in which the host had rearranged further or another defect had formed. That state wasn't taken as a start.", "HSE06": 1.5, "DD-r²SCAN": 1.91, "HISS": 2.13, "r²SCAN": 0.45}, {"member": "Se_O", "note": "+5 is never the stable charge. Its own record has further notes. In Se_O(+6), Se has left its site. In Se_O(+5), Se has left its site.", "HSE06": 1.05, "DD-r²SCAN": 1.42, "HISS": 1.61, "r²SCAN": 0.03}]}, {"quantity": "the mean of the two charges' relaxation energies, in eV", "methods_and_checks": ["DFT, in supercells of 120 to 224 sites, with the screened hybrid HSE06, r²SCAN with 1/ε∞ of exact exchange (DD-r²SCAN), the middle-range hybrid HISS and plain r²SCAN. Each has its own band edges and its own curves, along the line between the two charges' minima. A small v is a vacancy. These missed their lab check: 20 in HSE06, mostly in GaN, were too large by 0.17 eV on average (53% of their mean), as an offset and not a factor, though changes within a host were good to 28%."], "members": [{"member": "C_O", "note": "+5 is never the stable charge. Its own record has further notes. In C_O(+6), C has left its site. In C_O(+5), C has left its site. HSE06's, DD-r²SCAN's, HISS's and r²SCAN's rest on an extended curve.", "DD-r²SCAN": 0.7, "r²SCAN": 0.41}, {"member": "S_O", "note": "+5 is never the stable charge. Its own record has further notes. In S_O(+6), S has left its site. In S_O(+5), S has left its site. HSE06's, DD-r²SCAN's, HISS's and r²SCAN's rest on an extended curve. In r²SCAN the relaxation energy of S_O(+6) is from a calculated point that the curves leave out, where the carrier has partly spread.", "DD-r²SCAN": 3.0, "HISS": 3.29}, {"member": "Se_O", "note": "+5 is never the stable charge. Its own record has further notes. In Se_O(+6), Se has left its site. In Se_O(+5), Se has left its site. HSE06's, DD-r²SCAN's, HISS's and r²SCAN's rest on an extended curve. In r²SCAN the relaxation energy of Se_O(+6) is from a calculated point that the curves leave out, where the carrier has partly spread.", "HSE06": 2.23}]}, {"quantity": "the classical barrier to capturing an electron, in eV, where the level is in the gap and the curves give one under 2.5", "methods_and_checks": ["DFT, in supercells of 120 to 224 sites, with the screened hybrid HSE06, r²SCAN with 1/ε∞ of exact exchange (DD-r²SCAN), the middle-range hybrid HISS and plain r²SCAN. Each has its own band edges and its own curves, along the line between the two charges' minima. A small v is a vacancy. These missed their lab check: half of 16 in HSE06 were 0.12 to 2.3 eV where the measured activation energy is under 0.09, so a high one doesn't show that the real capture is slow."], "members": [{"member": "C_O", "note": "+5 is never the stable charge. Its own record has further notes. In C_O(+6), C has left its site. In C_O(+5), C has left its site. HSE06's and HISS's rest on an extended curve."}, {"member": "S_O", "note": "+5 is never the stable charge. Its own record has further notes. In S_O(+6), S has left its site. In S_O(+5), S has left its site. HSE06's is 0.2 to 0.4, by where the extension begins. DD-r²SCAN's and HISS's rest on an extended curve."}, {"member": "Se_O", "note": "+5 is never the stable charge. Its own record has further notes. In Se_O(+6), Se has left its site. In Se_O(+5), Se has left its site. HSE06's, DD-r²SCAN's, HISS's and r²SCAN's rest on an extended curve.", "HSE06": 0.06, "DD-r²SCAN": 0.01, "HISS": 0.05, "r²SCAN": 0.01}]}, {"quantity": "the classical barrier to capturing a hole, in eV, where the level is in the gap and the curves give one under 2.5", "methods_and_checks": ["DFT, in supercells of 120 to 224 sites, with the screened hybrid HSE06, r²SCAN with 1/ε∞ of exact exchange (DD-r²SCAN), the middle-range hybrid HISS and plain r²SCAN. Each has its own band edges and its own curves, along the line between the two charges' minima. A small v is a vacancy. These missed their lab check: half of 16 in HSE06 were 0.12 to 2.3 eV where the measured activation energy is under 0.09, so a high one doesn't show that the real capture is slow."], "members": [{"member": "C_O", "note": "+5 is never the stable charge. Its own record has further notes. In C_O(+6), C has left its site. In C_O(+5), C has left its site.", "r²SCAN": 0.0}, {"member": "S_O", "note": "+5 is never the stable charge. Its own record has further notes. In S_O(+6), S has left its site. In S_O(+5), S has left its site. r²SCAN's rests on an extended curve."}, {"member": "Se_O", "note": "+5 is never the stable charge. Its own record has further notes. In Se_O(+6), Se has left its site. In Se_O(+5), Se has left its site."}]}]}